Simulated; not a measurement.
{"formula": "Cs3Pu3SbS8", "space_group": "R-3m", "property": "band gap", "method": {"name": "HSE06, without phonons or spin–orbit coupling", "program": "dft"}, "notes": ["HSE06 exaggerates a metal's splitting of the spins, and can make a half-metal of one that really has no such gap, or no moments.", "The calculation keeps the crystal's symmetry, so it could miss a gap that needs orbitals or charges to order, or atoms to pair.", "The remaining notes are on the crystal's structure and ground state.", "A partly filled 5f shell has several states in r²SCAN, and a calculation can end in one that is up to 0.1 eV per atom above the lowest, with another gap and another ranking of the magnetic orders.", "r²SCAN+rVV10 can give a metal moments that are too large, or that the real one lacks, and can choose the wrong order."], "caution": "Some of these results are doubtful; see the notes after them.", "values": {"band_gap_eV": 0.0, "gap_of_one_spin_eV": 2.86}, "structure": {"cell": {"a": 8.18, "c": 24.177}, "sites": [["Cs", "9d", 0.5, 0, 0.5], ["Pu", "9e", 0.5, 0, 0], ["Sb", "3a", 0, 0, 0], ["S", "6c", 0, 0, 0.2723], ["S", "18h", 0.1671, 0.8329, 0.6075]], "relaxed_in": "r²SCAN+rVV10", "starting_structure": "a calculated one from the Alexandria database"}, "ground_state": {"method": "r²SCAN+rVV10", "program": "dft", "energy_above_hull_meV_per_atom": 23, "band_gap_eV": 0.0, "band_gap_with_spin_orbit_eV": 0.0, "magnetic_order": "ferromagnetic", "kind_of_order_is_decided_in_this_method": false}, "notes_on_the_results": {"notes": ["The bands touch, cross or nearly do, so any gap is under 0.05 eV.", "The band edges aren't followed once the gap has closed, so how far the bands overlap or have crossed is unknown.", "It is a half-metal in HSE06: the minority spin has a gap of 2.86 eV, with the Fermi level about 0.4 eV above the gap's lower edge.", "HSE06's state is the lower of two that were found with the d or f orbitals filled differently, by 6 meV per atom.", "In r²SCAN+rVV10 it is a half-metal too.", "The remaining notes are on the crystal's structure and ground state.", "The ground state's moments on plutonium are the spins alone, without the orbital moments that spin–orbit coupling brings. The real moments on plutonium, and their order, may be quite different, or they may vanish.", "The magnetic order is undecided, since the lowest states are too close to rank with confidence.", "The ground state's Fermi level lies less than 0.1 eV below a gap of about 0.4 eV, with 1 hole between them for every 15 atoms. r²SCAN puts the filled 5f levels of plutonium too high and the empty ones too low, which can close a gap, and then makes its magnetic order unreliable."], "on_the_method": {"known_error": "In our tests HSE06 and r²SCAN disagreed on which magnets are half-metals, as on Co₂MnSi and Co₂FeSi, and we have no test of one spin's gap against measurement."}}, "run_times": {"this_property": ["HSE06 single point with band energies (15 atoms, 50 k-points, bands at 4 k-points, spin-polarised): 13 min on 16 vCPUs (Intel Xeon).", "HSE06 single point with band energies (15 atoms, 50 k-points, bands at 4 k-points, spin-polarised): 11 min on 32 vCPUs (Intel Xeon).", "PBEsol+U single point, 3 runs (15 atoms, 9 k-points, spin-polarised): 13 to 38 s each on 4 vCPUs (Intel Xeon), summing to 66 s.", "PBEsol+U search for the lowest filling of the orbitals (15 atoms, 9 k-points, spin-polarised, light settings): 2.1 min on 4 vCPUs (Intel Xeon).", "Together these used 9.6 vCPU-hours."]}}